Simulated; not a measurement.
{"formula": "C2H10N2O8P2Zn2", "space_group": "C2/c", "property": "orbital make-up of the electronic states", "method": {"name": "r²SCAN+rVV10, with Löwdin's projections of the states", "program": "our DFT code", "known_error": "In our tests on 61 crystals, our DFT code and VASP agreed within 0.05 eV on a centre and 1 point on a share nine times in ten, but another choice of orbitals often changes a share by 10 to 60% of itself, and typically moves a centre by 0.1 eV, or by 0.3 for an early metal's d and 0.7 for a metal's p."}, "notes": ["Our DFT code projects the states on free atoms' orbitals, made orthogonal by Löwdin's method, and our own script averages over energy, so counts and shares are approximate.", "A shell's centre is the mean energy of the middle 80% of its filled states, over all its element's atoms, and its marks are the means around their 10% and 90% points. Its count includes its share of the bonds, so a formally empty shell has one too.", "What a shell has below the lowest energy that is counted, as in the 2s bands of N, O and F, is left out, so its count can be short.", "In our tests against measurement (in arXiv:1505.05245 and arXiv:2007.11150), r²SCAN put the d states of Zn and Cd 1.6 to 3.2 eV too high.", "Energies are from the valence-band top, and states are counted down to −12 eV, or −17 for Zn 3d. A shell may have gaps between its marks, so its centre is a mean and needn't be a level. Weight in a distant band can pull a mark far out, and the centre too.", "The shares of the highest filled and the lowest empty state are means over any states that are degenerate with them. Those within 0.3 eV can differ, since a flatter band nearby can outweigh that state.", "The remaining notes are on the crystal's structure and ground state.", "The gap in r²SCAN+rVV10 is typically 20 to 30% too narrow, by our tests."], "caution": "Some of these results are doubtful; see the notes after them.", "structure": {"cell": {"a": 14.634, "b": 8.638, "c": 9.962, "beta": 131.78}, "sites": [["N", "8f", 0.1203, 0.208, 0.2845], ["H", "8f", 0.0735, 0.2213, 0.1474], ["H", "8f", 0.1171, 0.3127, 0.33], ["H", "8f", 0.0983, 0.0284, 0.7964], ["H", "8f", 0.1092, 0.0836, 0.455], ["H", "8f", 0.2108, 0.1843, 0.3479], ["Zn", "8f", 0.1421, 0.3965, -0.0011], ["C", "8f", 0.0689, 0.0786, 0.3154], ["P", "8f", 0.1223, 0.3219, 0.6837], ["O", "8f", 0.0121, 0.2637, 0.9369], ["O", "8f", 0.1449, 0.4476, 0.8121], ["O", "8f", 0.142, 0.3884, 0.5601], ["O", "8f", 0.207, 0.1826, 0.7824]], "relaxed_in": "r²SCAN+rVV10", "starting_structure": "a measured one from the Crystallography Open Database"}, "values": {"filled_shells": {"N 2p": {"electrons_per_atom": 4.0, "centre_eV": -7.01, "lower_mark_eV": -9.1, "upper_mark_eV": -3.3}, "H 1s": {"electrons_per_atom": 0.5, "centre_eV": -6.09, "lower_mark_eV": -9.4, "upper_mark_eV": -3.2}, "Zn 3d": {"electrons_per_atom": 9.9, "centre_eV": -3.87, "lower_mark_eV": -5.6, "upper_mark_eV": -1.7}, "C 2p": {"electrons_per_atom": 2.9, "centre_eV": -4.97, "lower_mark_eV": -8.5, "upper_mark_eV": -2.7}, "P 3p": {"electrons_per_atom": 1.1, "centre_eV": -4.93, "lower_mark_eV": -6.3, "upper_mark_eV": -2.4}, "O 2p": {"electrons_per_atom": 5.1, "centre_eV": -2.73, "lower_mark_eV": -6.5, "upper_mark_eV": -0.4}}, "shares_within_0.3_eV_of_the_valence_band_top_percent": {"O 2p": 87, "Zn 3d": 10, "N 2p": 1, "the rest": 1}, "shares_within_0.3_eV_of_the_conduction_band_bottom_percent": {"H 1s": 13, "O 2p": 5, "C 2p": 3, "N 2p": 1, "the rest": 78}, "shares_of_the_highest_filled_state_percent": {"O 2p": 86, "Zn 3d": 13, "the rest": 1}, "shares_of_the_lowest_empty_state_percent": {"H 1s": 13, "O 2p": 4, "C 2p": 3, "N 2p": 1, "the rest": 79}}, "ground_state": {"method": "r²SCAN+rVV10", "program": "our DFT code", "energy_above_hull_meV_per_atom": 47, "magnetic_order": "none"}, "notes_on_the_results": {"notes": ["The rest of the states lies in shells that aren't named, such as most elements' outer s, or in no orbital, as between the atoms. At the conduction-band bottom it is so large that the named shells are a poor description. Most metals' empty p shells aren't projected on, so their neighbours' counts and shares take in part of that weight."]}, "run_times": {"this_property": ["Our DFT code, r²SCAN+rVV10 single point with density of states (52 atoms, 4×4×4 k-mesh, 9×9×9 k-mesh for the density of states): 2.5 min on 16 vCPUs (AMD EPYC)."]}}